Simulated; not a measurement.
{"step": "MoF* → Mo* + F*", "face": "hexagonal MoSi₂(10-11)", "about": "Part of a network of reactions for the thermal atomic layer deposition of MoSi2 on itself. The slab was cut from the crystal at rev-vdW-DF2's lattice (a = 4.612, c = 6.600 Å), and is 6.8 Å thick, with its lowest 45% of atoms held and Si outermost. In rev-vdW-DF2 it had the lowest surface energy, by only 0.7%, of 24 endings of 6 low-index faces that aren't polar, each in its smallest cell, at chemical potentials midway between those of the film's equilibria with its two neighbouring solids. In rev-vdW-DF2's tests of this slab with Cl, CO and an adatom, a finer k-mesh than the energies' moved an energy of adsorption by up to 0.02 eV (1.5%), a wider cell (where the site was the same) by 0.02 eV (1.3%), and more held layers by 0.03 eV (2.0%), where the percentages are of those energies' mean size. The solid MoSi2 of a cycle's reactions is the usual form, against which this one's static energy is +0.028 eV an atom in rev-vdW-DF2. The film is taken to be this form of the crystal, though it may grow in another, or be amorphous.", "method": "Plane-wave PAW DFT in our DFT code. rev-vdW-DF2 made the structures and vibrations, from starts that learned potentials proposed, and r²SCAN+rVV10, optB88-vdW and RPBE are single points on those structures. optB88-vdW is close kin to rev-vdW-DF2, so their agreement shows little, and RPBE has no dispersion, so it binds large fragments too weakly. A star marks what is adsorbed. Each fragment is alone in its cell on a clean face, where a film that grows is crowded and rough. Energies are electronic, with no zero-point energy unless they say so. The slab is Mo18Si42, with its lowest 27 atoms held, in a cell of 1.07 nm² by 22.5 Å, with a dipole correction. Its k-mesh is 2×2 shifted for structures and 3×3 for energies, which are extrapolated from a Gaussian smearing of 0.2 eV. Each energy had a search for lower electronic states. rev-vdW-DF2's also tested for a magnet, and the other methods have spin only where it found one. Wavenumbers are with the slab held still, so by the reduced mass the stretch of a bond to one of its atoms is too low, by up to about half where that atom is much the lighter. Reactants and products are each at their lowest found, and apart, from runs that aren't among those timed here. Atoms count as bonded within 1.22 times the sum of their covalent radii plus 0.1 Å, and hollows of different stacking aren't told apart.", "search": "The learned potential PET-MAD began 18 scans and 40 guesses with the bonds half made, and refined the lowest, which it also tried at 24 other places. Another learned potential climbed from 32 copies of the lowest tops. DFT tried 2 of the lowest paths, and a lower one may exist. Moves between sites and conformers are taken to be faster than the step. One calculator jumped between all these structures, which is the likely cause of any warning on its trajectory's energy.", "known_errors": ["Against 15 barriers of small molecules on Ru, Rh, Ir and NiAl, derived from measurements (three are those of functionals that match molecular beams, one of them RPBE), the mean absolute error was 0.41 eV (46% of the mean size) in rev-vdW-DF2, 0.50 (55%) in r²SCAN+rVV10, 0.35 (39%) in optB88-vdW and 0.16 (18%) in RPBE. On average rev-vdW-DF2 put the 7 from the gas 0.56 eV (77%) too low, the 5 splittings on the surface 0.29 eV (31%) too low and the 3 recombinations 0.28 eV (22%) too high. In rev-vdW-DF2, 29 differences between them of over 0.2 eV (0.87 on average) were 58% off, and 86% had the right sign. So rev-vdW-DF2 missed our pass mark (0.2 eV and 25%, with differences under 50% off and 85% right in sign). RPBE met it. Trends between faces are barely tested. No measured case had a halogen, a precursor or a large ligand, or was on Mo or a silicide.", "In all 26 whole reactions that were checked against tabulated enthalpies (of metal halides, carbonyls and RuO₄), all four methods put the way from the gaseous precursor to the film too far uphill, by a mean 1.6 to 1.9 eV a molecule (47% to 57% of the mean size). Their spread doesn't show this error, and how it's shared among the steps is unknown.", "A random 162 steps were searched again on PET-MAD alone, about three times as hard and from another seed. In rev-vdW-DF2 its top was over 0.1 eV lower (about 14% of a typical barrier) in 24, and that much higher in 11. Only 10 of the lower ones were converged saddles that lead to the products, and those were at most 0.5 eV lower.", "As a test of the program alone, VASP made r²SCAN+rVV10 single points on the same structures for 1099 steps of smaller fragments without spin. Its barriers differed from our DFT code's by a mean 0.004 eV (0.6% of their mean size), and by at most 0.03."], "outcome": "The top is a saddle that was converged on DFT's forces, with a negative curvature along its mode. DFT relaxations from its two sides gave the structures before and after it. Those could stop at 0.05 eV/Å, so either may be a shelf and no true minimum.", "top_above_the_reactants_eV": {"rev-vdW-DF2": 1.06, "r²SCAN+rVV10": 1.1, "optB88-vdW": 1.03, "RPBE": 1.09, "range": "0.07 eV, 7% of their mean size (0.07 eV without RPBE)"}, "reaction_energy_eV": {"rev-vdW-DF2": 0.63, "r²SCAN+rVV10": 0.85, "optB88-vdW": 0.56, "RPBE": 0.76, "range": "0.29 eV, 41% of their mean size (0.29 eV without RPBE)", "signs": "agree"}, "rates": {"about": "By transition-state theory, at kT/h over the highest in free energy of the top and the two sides, with no tunnelling, diffusion or count of equivalent paths. Where two fragments meet, a constant is per site, and is to be multiplied by both coverages. The adsorbate's atoms vibrate harmonically on a rigid slab, with imaginary modes and those under 50 cm⁻¹ raised to that, which understates the entropy of what is loosely bound.", "°C": [200, 300, 400], "forward": {"rev-vdW-DF2_zero_point_change_to_the_top_eV": -0.01, "rev-vdW-DF2_prefactor_over_the_top_at_300_°C_per_s": "2.4e+12", "log10_rate_constant_per_s": {"rev-vdW-DF2": [1.2, 3.2, 4.6], "r²SCAN+rVV10": [0.7, 2.8, 4.2], "optB88-vdW": [1.6, 3.5, 4.8], "RPBE": [0.9, 2.9, 4.3], "range": [0.9, 0.7, 0.6], "range_without_RPBE": [0.9, 0.7, 0.6]}}, "backward": {"rev-vdW-DF2_zero_point_change_to_the_top_eV": 0.0, "rev-vdW-DF2_prefactor_over_the_top_at_300_°C_per_s": "2.1e+12", "log10_rate_constant_per_s": {"rev-vdW-DF2": [7.8, 8.6, 9.2], "r²SCAN+rVV10": [9.6, 10.1, 10.4], "optB88-vdW": [7.4, 8.2, 8.9], "RPBE": [8.8, 9.5, 9.9], "range": [2.2, 1.9, 1.5], "range_without_RPBE": [2.2, 1.9, 1.5]}}}, "in_rev-vdW-DF2": {"apart": {"MoF*": "Mo to 2 Mo and 3 Si", "Mo*": "Mo to 2 Mo and 4 Si", "F*": "F to 1 Si"}, "along_the_path": {"before": {"eV_against_the_top_on_the_structures_mesh": -0.1, "parting_Mo1–F2_Å": 2.31, "bonded": "Mo to 2 Mo and 5 Si; F to 1 Si"}, "top": {"eV_against_the_top_on_the_structures_mesh": 0.0, "parting_Mo1–F2_Å": 3.62, "bonded": "Mo to 2 Mo and 5 Si; F to 1 Si"}, "after": {"eV_against_the_top_on_the_structures_mesh": -0.08, "parting_Mo1–F2_Å": 3.9, "bonded": "Mo to 2 Mo and 5 Si; F to 1 Si"}}, "at_the_top": {"bonds_to_the_slab_Å": {"Mo1–Si(s)": [2.36, 2.37, 2.43, 3.02, 3.07], "Mo1–Mo(s)": [2.56, 3.39], "F2–Si(s)": [1.64]}, "bader_charge_e": -0.82, "bader_charges_e": {"Mo1": 0.06, "F2": -0.88}, "work_function_eV": {"clean": 5.07, "with_it": 4.84}, "d_band_centre_of_the_bonded_atoms_when_clean_eV": -0.2, "largest_move_of_a_slab_atom_Å": 0.58, "wavenumbers_cm-1": "45 142 148 187 219 579", "structure_Å": "Mo1 0.00 0.00 0.68; F2 0.13 3.45 1.79; Mo(s) -1.26 -1.05 -2.28; Mo(s) 1.63 -0.62 -1.20; Si(s) -0.29 1.18 -1.34; Si(s) 0.47 3.00 0.25; Si(s) -2.36 -0.09 0.10; Si(s) 2.47 1.64 0.11; Si(s) -0.56 -2.23 0.12"}}, "doubts": ["Some of these results are doubtful; see the notes after them."], "notes_on_the_results": {"doubts": ["On a rigid slab the saddle has no imaginary mode, so its lowest one is left out of the rates."]}, "run_times": ["a search for a fragment's poses with the learned potential PET-MAD (62 atoms): 192 s on 16 vCPUs (Intel Xeon).", "a search for a step's saddles with the learned potential PET-MAD (62 atoms): 1,569 s on 16 vCPUs (AMD EPYC).", "rev-vdW-DF2 search for a saddle and its ends in our DFT code, with the learned potential PET-MAD choosing the steps, 2 runs (62 atoms): 400 to 1,541 s each on 16 vCPUs (Intel Xeon).", "rev-vdW-DF2 relaxation of a slab in our DFT code (60 atoms): 35 s on 16 vCPUs (Intel Xeon).", "rev-vdW-DF2 single point on a slab in our DFT code, with a search for lower electronic states, 3 runs (60 to 62 atoms): 17 to 462 s each on 16 vCPUs (AMD EPYC, Intel Xeon).", "r²SCAN+rVV10 single point on a slab in our DFT code, with a search for lower electronic states, 2 runs (60 to 62 atoms): 61 to 67 s each on 16 vCPUs (AMD EPYC).", "optB88-vdW single point on a slab in our DFT code, with a search for lower electronic states, 2 runs (60 to 62 atoms): 45 to 101 s each on 16 vCPUs (Intel Xeon).", "RPBE single point on a slab in our DFT code, with a search for lower electronic states, 2 runs (60 to 62 atoms): 33 to 34 s each on 16 vCPUs (AMD EPYC, Intel Xeon).", "searches for saddles and their ends with a learned potential, and not DFT (62 atoms): 18 s on one shared H100.", "rev-vdW-DF2 force constants of an adsorbate by finite differences in our DFT code (62 atoms): 233 s on 16 vCPUs (Intel Xeon)."]}